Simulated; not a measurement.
{"formula": "SrMgZn3", "space_group": "P4_2/mmc", "property": "relaxed structure and formation energy", "method": {"name": "r²SCAN", "program": "dft", "known_error": "On alloys and other crystals with few anions or none in our tests, it missed measured formation enthalpies by 0.05 eV per atom and volumes by 1.5% on average. Its competing phases and elements may have used any of our builds. Put on one zero, their energies agreed within 0.13 meV per atom in nine of ten, but about one magnetic run in fifty ended in another state."}, "notes": ["A learned potential took the relaxation's first steps, and DFT finished it. No distortion of lower symmetry was looked for, except any that an order of spins or orbitals brings, so the crystal may be unstable against one.", "The hull is built from a list of measured and predicted phases of these elements, in the same method. Most of those were relaxed by a learned potential and then loosely by DFT, which in a few left the potential's cell as it was.", "The states at the Fermi level are averaged over about 0.1 eV.", "A label such as Zn1 counts that element's sites, in the structure's order.", "The formation energy is relative to fcc Sr (ferromagnetic in r²SCAN, unlike the real metal; the moments lower that metal by about 8 meV per Sr atom), hcp Mg and hcp Zn.", "Our list of phases has no other structure of this formula, so none was compared."], "structure": {"cell": {"a": 4.32, "c": 11.687}, "sites": [["Sr", "2e", 0, 0, 0.25], ["Mg", "2c", 0, 0.5, 0], ["Zn", "2d", 0, 0.5, 0.5], ["Zn", "4h", 0.5, 0.5, 0.1391]], "relaxed_in": "r²SCAN", "before_relaxation": {"source": "a calculated one from the Alexandria database", "space_group": "P4_2/mmc", "cell": {"a": 4.34, "c": 11.917}, "sites": [["Sr", "2e", 0, 0, 0.25], ["Mg", "2c", 0, 0.5, 0], ["Zn", "2d", 0, 0.5, 0.5], ["Zn", "4h", 0.5, 0.5, 0.1404]]}}, "values": {"formation_energy_eV_per_atom": -0.183, "energy_above_hull_meV_per_atom": 35, "cohesive_energy_eV_per_atom": 1.77, "band_gap_eV": 0.0, "states_at_fermi_level_per_eV_per_atom": 0.56, "unenhanced_sommerfeld_coefficient_mJ_per_K2_per_mol_of_atoms": 1.32, "density_g_per_cm3": 4.69, "volume_Å3_per_atom": 21.81, "magnetic_order": "none", "dimensions_of_bonding": 3, "is_polar": false, "nearest_neighbours_Å": {"Zn–Zn": 2.59, "Mg–Zn": 2.7, "Sr–Zn": 3.32}, "neighbours": {"Sr": "12 Zn (8 at 3.32 and 4 at 3.63 Å) and 4 Mg at 3.63 Å", "Mg": "8 Zn (4 at 2.70 and 4 at 3.05 Å) and 4 Sr at 3.63 Å", "Zn1": "4 Zn at 2.70 Å, 4 Mg at 3.05 Å and 4 Sr at 3.63 Å", "Zn2": "3 Zn (1 at 2.59 and 2 at 2.70 Å), 2 Mg at 2.70 Å and 4 Sr at 3.32 Å [1 more Zn at 3.25 Å]"}, "lowest_mixture_of_other_formulas": [{"formula": "SrZn5", "space_group": "Pnma", "share_of_atoms": 0.6, "formation_energy_eV_per_atom": -0.26, "structure_is_from": "the Materials Project"}, {"formula": "SrMg2Zn", "space_group": "Cmcm", "share_of_atoms": 0.4, "formation_energy_eV_per_atom": -0.156, "structure_is_from": "Alexandria"}], "energy_above_that_mixture_meV_per_atom": 35}, "notes_on_the_results": {"notes": ["The relaxed crystal is itself among the listed phases, one from Alexandria.", "No lower state came from starting with parallel spins."]}, "run_times": {"relaxation_and_ground_state": ["The learned potential PET-MAD, first guess at the structure, which DFT may not use (10 atoms): 12 s on 4 vCPUs (AMD EPYC).", "r²SCAN single point, 5 runs (10 atoms): from 9 s (144 k-points, light settings) to 37 s (50 k-points, spin-polarised) on 4 vCPUs (AMD EPYC), summing to 92 s.", "r²SCAN relaxation (10 atoms, 196 k-points, 6 steps): 8 s on 16 vCPUs (AMD EPYC).", "r²SCAN single point with band energies (10 atoms, 196 k-points, bands at 121 k-points): 9 s on 16 vCPUs (AMD EPYC).", "Together these used 11 vCPU-minutes."]}}